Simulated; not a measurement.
{"material": "ScNi on Ge(111)", "family": "metallic compounds on silicon and germanium", "design": {"semiconductor": "Ge", "face": "(111)", "contact": "ScNi"}, "name": "ScNi on Ge(111)", "semiconductor": "Ge", "semiconductor_face": "(111)", "contact": "ScNi", "contact_structure": "relaxed from COD 1523178", "contact_space_group": "Pm-3m", "spin": "none, so any magnetic order is left out", "terminating_element": null, "segregated_element": null, "method": "Periodic cells of alternating semiconductor and contact, each with two interfaces and its own orientation of the contact, which takes the strain. The learned potential PET-MAD chose each cell's endings and arrangement. Our DFT code then relaxed all but the semiconductor's middle in r²SCAN (PAW, 480 eV). A barrier joins r²SCAN's Fermi level to the bulk's HSE06 band edges through the electrostatic potential in that middle, with spin–orbit coupling in the valence edge. It and the interface energy are means of the cell's two interfaces. The interface energy is against the bulk semiconductor and the strained contact, whose strain energy is the learned potential's, at the chemical potentials given, which are in the middle of any range that is left free, and against the pure element for any added atoms. That with no reservoir has each cell at the potentials that favour it least, of those that the two crystals allow. A relaxation has settled once its forces are under 0.12 eV/Å and the next step promises under 0.03 eV, or once they are under 0.35 eV/Å and two steps have gained under 0.03 eV.", "check_against_measurements": {"summary": "This method failed its comparison with measurements on such contacts. Against published barriers of 12 compound contacts on Si and Ge, half of them sputtered nitrides and most with one reading, it was 0.30 eV off (root mean square). The difference between two contacts was 0.36 eV off, which is worse than the 0.26 eV of predicting none, and had the right sign in only 7 of 18 pairs that differ by 0.2 eV or more. Three of the nitrides, including the worst miss, had an amorphous layer at the interface, which the calculation lacks, but it fails without them too. SiGe and interface energies are unchecked. So these values are this method's, and aren't known to be a real contact's.", "properties": {}}, "known_limit": "In the comparison with measurements, six of the seven contacts on Ge whose electron barriers were calculated under 0.35 eV measure 0.49 to 0.60 eV. So a low calculated electron barrier on Ge, or a high one for holes, is probably not a real contact's.", "notes": ["every interface is clean and at 0 K; the search lets the outer 3 to 4 Å of each crystal mix, which for a reactive metal can take up most or all of the contact, as that may be only 11 Å thick", "the search is short and can miss the lowest arrangement, and the barriers have no image lowering or band bending", "the k-mesh is shifted to leave out the zone's centre, so states at a band's very edge aren't sampled; a negative barrier means that the Fermi level lies in the band, and its size is rough", "VASP supplied the band edges' small steps from the k-mesh to the true extrema, and the spin–orbit shift"], "caution": "Some of these results are doubtful; see the notes after them.", "electron_barrier_eV": 0.3, "hole_barrier_eV": 0.35, "hse06_band_gap_eV": 0.65, "interface_energy_J_per_m2": -0.66, "interface_energy_with_no_reservoir_J_per_m2": -0.36, "values_are": "means over the cells", "cells_without_a_result": 0, "barrier_standard_error_eV": 0.08, "barrier_standard_error_is": "from the 0.14 eV by which such a contact's cells usually scatter", "chemical_potentials_against_the_elements_eV": {"Ge": 0.0, "Sc": -0.49, "Ni": -0.49}, "cells": [{"contact_face": "(111)", "contact_strains_percent": [4.1, 4.1], "area_angstrom2": 55.8, "formula": "Ge59Ni21Sc26", "electron_barrier_eV": 0.24, "hole_barrier_eV": 0.41, "interface_energy_J_per_m2": -0.99, "depth_of_the_deepest_atom_whose_bonding_differs_from_the_bulks_angstrom": 4.2, "k_mesh": [4, 4, 1], "largest_force_eV_per_angstrom": 0.115, "relaxation_settled": true, "thickest_mixed_layer_angstrom": 3.1, "contact_atoms": 47, "contact_atoms_over_3.6_angstrom_from_the_semiconductors": 17, "structure_from_the_learned_potential": {"lattice_angstrom": [[8.027, 0.0, 0.0], [-4.013, 6.951, 0.0], [-1.356, 4.541, 37.099]], "species": ["Ni", "Ni", "Ni", "Sc", "Sc", "Sc", "Ni", "Ge", "Ge", "Ni", "Ni", "Sc", "Ge", "Ge", "Ge", "Sc", "Sc", "Sc", "Ge", "Ge", "Ge", "Ge", "Ge", "Ge", "Ge", "Ge", "Ge", "Ge", "Ge", "Ge", "Ge", "Ge", "Ge", "Ge", "Ge", "Ge", "Ge", "Ge", "Ge", "Ge", "Ge", "Ge", "Ge", "Ge", "Ge", "Ge", "Ge", "Ge", "Ge", "Ge", "Ge", "Ge", "Ge", "Ge", "Ge", "Ge", "Ge", "Ge", "Ge", "Ge", "Ge", "Ge", "Ge", "Ge", "Ge", "Ge", "Sc", "Sc", "Sc", "Ge", "Sc", "Ge", "Ni", "Ge", "Ge", "Ge", "Ni", "Ni", "Ge", "Sc", "Sc", "Sc", "Ni", "Ni", "Ni", "Sc", "Sc", "Sc", "Ni", "Ni", "Ni", "Sc", "Sc", "Sc", "Ni", "Ni", "Ni", "Sc", "Sc", "Sc", "Ni", "Ni", "Ni", "Sc", "Sc", "Sc"], "cartesian_positions_angstrom": [[-2.619, 4.403, -15.117], [5.467, -0.704, -15.115], [1.403, 2.275, -14.507], [-0.209, 4.389, -13.876], [0.422, -0.465, -13.738], [4.217, 2.215, -13.943], [-0.894, 1.889, -12.916], [2.391, 4.435, -13.411], [3.229, -0.051, -12.628], [-2.396, 3.98, -12.712], [5.652, -0.136, -12.858], [1.616, 2.112, -11.81], [-0.713, 3.439, -11.135], [-0.564, 0.206, -11.204], [3.715, 3.949, -11.367], [1.296, 5.282, -10.803], [1.708, -1.307, -10.528], [5.078, 1.63, -10.919], [2.014, 3.372, -8.844], [3.982, -0.085, -8.776], [-1.94, 3.407, -8.685], [3.937, 6.929, -8.647], [0.066, 4.548, -7.768], [3.987, 4.542, -7.823], [5.946, 1.107, -7.768], [1.996, 1.116, -7.821], [2.007, 1.158, -5.325], [0.0, 4.634, -5.325], [6.02, 1.158, -5.325], [4.013, 4.634, -5.325], [4.013, 2.317, -4.506], [2.007, 5.793, -4.506], [0.0, 2.317, -4.506], [-2.007, 5.793, -4.506], [4.013, 2.317, -2.048], [2.007, 5.793, -2.048], [0.0, 2.317, -2.048], [-2.007, 5.793, -2.048], [-2.007, 3.476, -1.229], [-4.013, 6.951, -1.229], [2.007, 3.476, -1.229], [0.0, 6.951, -1.229], [6.02, 3.476, 1.229], [4.013, 6.951, 1.229], [2.007, 3.476, 1.229], [0.0, 6.951, 1.229], [0.0, 4.634, 2.048], [2.007, 1.158, 2.048], [4.013, 4.634, 2.048], [6.02, 1.158, 2.048], [0.0, 4.634, 4.506], [2.007, 1.158, 4.506], [4.013, 4.634, 4.506], [6.02, 1.158, 4.506], [2.007, 5.793, 5.325], [4.013, 2.317, 5.325], [-2.007, 5.793, 5.325], [0.0, 2.317, 5.325], [2.019, 5.792, 7.703], [4.072, 2.273, 7.819], [-2.06, 5.788, 7.811], [0.016, 2.39, 7.834], [-0.023, 6.882, 8.69], [2.1, 3.477, 8.706], [6.005, 3.513, 8.812], [-0.023, 0.052, 8.728], [2.04, 5.779, 10.456], [-1.051, 5.3, 11.025], [7.058, 1.809, 10.918], [1.182, 3.332, 11.276], [4.01, 3.448, 11.04], [4.397, 0.788, 11.249], [2.124, 1.171, 11.834], [-3.494, 6.44, 11.523], [-0.646, 3.937, 13.373], [2.405, 6.963, 13.158], [1.848, 4.632, 13.177], [5.602, 2.332, 13.045], [3.204, 2.568, 13.58], [-0.26, 6.608, 14.084], [0.562, 1.527, 14.052], [4.606, 4.87, 14.006], [-1.316, 4.374, 15.538], [2.897, 6.372, 15.328], [2.691, 1.598, 15.594], [1.528, 4.143, 15.873], [-2.581, 6.512, 16.53], [5.532, 1.937, 15.762], [0.079, 1.93, 16.797], [4.178, 4.156, 16.793], [0.155, 6.542, 16.868], [2.659, 6.571, 17.843], [2.999, 1.939, 17.99], [-1.036, 4.176, 17.97], [1.571, 4.27, 18.674], [-2.304, 6.55, 19.058], [5.61, 1.967, 18.391], [0.315, 1.815, 19.505], [4.238, 4.349, 19.484], [0.172, 6.501, 19.759], [2.968, 6.556, 20.514], [2.84, 1.856, 20.608], [-1.02, 4.198, 20.613], [1.597, 4.279, 21.333], [-2.486, 6.374, 21.608], [5.579, 1.944, 21.015]]}, "structure_relaxed_in_r2scan": {"lattice_angstrom": [[8.027, 0.0, 0.0], [-4.013, 6.951, 0.0], [-1.357, 4.534, 37.074]], "species": ["Ni", "Ni", "Ni", "Sc", "Sc", "Sc", "Ni", "Ge", "Ge", "Ni", "Ni", "Sc", "Ge", "Ge", "Ge", "Sc", "Sc", "Sc", "Ge", "Ge", "Ge", "Ge", "Ge", "Ge", "Ge", "Ge", "Ge", "Ge", "Ge", "Ge", "Ge", "Ge", "Ge", "Ge", "Ge", "Ge", "Ge", "Ge", "Ge", "Ge", "Ge", "Ge", "Ge", "Ge", "Ge", "Ge", "Ge", "Ge", "Ge", "Ge", "Ge", "Ge", "Ge", "Ge", "Ge", "Ge", "Ge", "Ge", "Ge", "Ge", "Ge", "Ge", "Ge", "Ge", "Ge", "Ge", "Sc", "Sc", "Sc", "Ge", "Sc", "Ge", "Ni", "Ge", "Ge", "Ge", "Ni", "Ni", "Ge", "Sc", "Sc", "Sc", "Ni", "Ni", "Ni", "Sc", "Sc", "Sc", "Ni", "Ni", "Ni", "Sc", "Sc", "Sc", "Ni", "Ni", "Ni", "Sc", "Sc", "Sc", "Ni", "Ni", "Ni", "Sc", "Sc", "Sc"], "cartesian_positions_angstrom": [[-2.603, 4.461, -15.155], [5.424, -0.71, -15.112], [1.416, 2.33, -14.516], [-0.185, 4.39, -13.876], [0.48, -0.476, -13.733], [4.237, 2.228, -13.955], [-0.853, 1.88, -12.882], [2.405, 4.449, -13.365], [3.296, -0.026, -12.596], [-2.382, 3.931, -12.768], [5.721, -0.142, -12.88], [1.649, 2.115, -11.839], [-0.69, 3.451, -11.153], [-0.499, 0.147, -11.226], [3.77, 3.998, -11.368], [1.301, 5.283, -10.794], [1.81, -1.303, -10.565], [5.141, 1.635, -10.921], [1.964, 3.315, -8.863], [3.977, -0.098, -8.765], [-1.992, 3.408, -8.673], [3.907, 6.904, -8.652], [0.038, 4.529, -7.777], [3.928, 4.519, -7.83], [5.928, 1.094, -7.766], [1.97, 1.08, -7.823], [2.007, 1.158, -5.325], [0.0, 4.634, -5.325], [6.02, 1.158, -5.325], [4.013, 4.634, -5.325], [4.013, 2.317, -4.506], [2.007, 5.793, -4.506], [0.0, 2.317, -4.506], [-2.007, 5.793, -4.506], [4.013, 2.317, -2.048], [2.007, 5.793, -2.048], [0.0, 2.317, -2.048], [-2.007, 5.793, -2.048], [-2.007, 3.476, -1.229], [-4.013, 6.951, -1.229], [2.007, 3.476, -1.229], [0.0, 6.951, -1.229], [6.02, 3.476, 1.229], [4.013, 6.951, 1.229], [2.007, 3.476, 1.229], [0.0, 6.951, 1.229], [0.0, 4.634, 2.048], [2.007, 1.158, 2.048], [4.013, 4.634, 2.048], [6.02, 1.158, 2.048], [0.0, 4.634, 4.506], [2.007, 1.158, 4.506], [4.013, 4.634, 4.506], [6.02, 1.158, 4.506], [2.007, 5.793, 5.325], [4.013, 2.317, 5.325], [-2.007, 5.793, 5.325], [0.0, 2.317, 5.325], [2.016, 5.809, 7.701], [4.062, 2.29, 7.806], [-2.071, 5.805, 7.82], [0.017, 2.415, 7.83], [-0.02, 6.91, 8.67], [2.092, 3.518, 8.7], [5.992, 3.514, 8.811], [-0.056, 0.082, 8.698], [2.08, 5.803, 10.513], [-1.104, 5.287, 11.043], [7.062, 1.809, 10.93], [1.156, 3.352, 11.313], [3.958, 3.369, 11.078], [4.359, 0.721, 11.24], [2.13, 1.206, 11.819], [-3.506, 6.502, 11.62], [-0.676, 3.91, 13.384], [2.478, 6.915, 13.253], [1.868, 4.595, 13.192], [5.616, 2.263, 13.037], [3.236, 2.548, 13.654], [-0.198, 6.592, 14.087], [0.599, 1.55, 14.046], [4.644, 4.852, 13.998], [-1.315, 4.44, 15.568], [2.988, 6.292, 15.406], [2.673, 1.525, 15.623], [1.527, 4.147, 15.871], [-2.588, 6.492, 16.575], [5.55, 1.935, 15.753], [0.124, 1.91, 16.798], [4.172, 4.156, 16.768], [0.148, 6.521, 16.856], [2.637, 6.57, 17.841], [2.989, 1.935, 17.976], [-1.056, 4.179, 17.977], [1.555, 4.266, 18.663], [-2.289, 6.536, 19.103], [5.584, 1.954, 18.391], [0.313, 1.828, 19.489], [4.207, 4.354, 19.473], [0.186, 6.53, 19.74], [2.974, 6.602, 20.503], [2.847, 1.881, 20.597], [-0.984, 4.233, 20.603], [1.598, 4.301, 21.319], [-2.47, 6.357, 21.609], [5.587, 1.991, 21.023]]}}, {"contact_face": "(210)", "contact_strains_percent": [-1.2, -4.3], "area_angstrom2": 83.7, "formula": "Ge84Ni33Sc39", "electron_barrier_eV": 0.29, "hole_barrier_eV": 0.37, "interface_energy_J_per_m2": -0.48, "depth_of_the_deepest_atom_whose_bonding_differs_from_the_bulks_angstrom": 4.1, "k_mesh": [4, 2, 1], "largest_force_eV_per_angstrom": 0.067, "relaxation_settled": true, "thickest_mixed_layer_angstrom": 2.5, "contact_atoms": 72, "contact_atoms_over_3.6_angstrom_from_the_semiconductors": 32, "structure_from_the_learned_potential": {"lattice_angstrom": [[0.0, 6.951, 0.0], [-12.04, 0.0, 0.0], [-6.177, -1.875, 36.056]], "species": ["Sc", "Sc", "Sc", "Sc", "Ni", "Ni", "Ni", "Ni", "Sc", "Sc", "Sc", "Sc", "Ni", "Ni", "Ni", "Ni", "Ge", "Ge", "Sc", "Sc", "Ge", "Ge", "Ge", "Ge", "Ni", "Sc", "Sc", "Sc", "Ge", "Ge", "Ge", "Ge", "Ge", "Ge", "Ge", "Ge", "Ge", "Ge", "Ge", "Ge", "Ge", "Ge", "Ge", "Ge", "Ge", "Ge", "Ge", "Ge", "Ge", "Ge", "Ge", "Ge", "Ge", "Ge", "Ge", "Ge", "Ge", "Ge", "Ge", "Ge", "Ge", "Ge", "Ge", "Ge", "Ge", "Ge", "Ge", "Ge", "Ge", "Ge", "Ge", "Ge", "Ge", "Ge", "Ge", "Ge", "Ge", "Ge", "Ge", "Ge", "Ge", "Ge", "Ge", "Ge", "Ge", "Ge", "Ge", "Ge", "Ge", "Ge", "Ge", "Ge", "Ge", "Ge", "Ge", "Ge", "Ge", "Ge", "Ge", "Ge", "Sc", "Sc", "Sc", "Sc", "Ge", "Ge", "Ge", "Ge", "Sc", "Sc", "Ge", "Ge", "Ni", "Ni", "Ni", "Ni", "Sc", "Sc", "Sc", "Sc", "Ni", "Ni", "Ni", "Ni", "Sc", "Sc", "Sc", "Sc", "Ni", "Ni", "Ni", "Ni", "Sc", "Sc", "Sc", "Sc", "Ni", "Ni", "Ni", "Ni", "Sc", "Sc", "Sc", "Sc", "Ni", "Ni", "Ni", "Ni", "Sc", "Sc", "Sc", "Sc", "Ni", "Ni", "Ni", "Ni"], "cartesian_positions_angstrom": [[-2.961, 1.508, -15.153], [-9.014, 1.509, -15.232], [-6.001, 1.571, -15.041], [-11.995, 1.698, -15.025], [-10.37, 6.551, -14.165], [-1.596, 6.534, -14.177], [-7.7, 6.494, -14.219], [-4.297, 6.495, -14.198], [-2.939, 4.2, -13.829], [-9.072, 4.193, -13.866], [-6.011, 4.391, -13.523], [-12.02, 4.458, -13.312], [-7.635, 1.98, -12.973], [-4.39, 1.986, -12.961], [-1.518, 2.135, -12.839], [-10.449, 2.126, -12.833], [-12.009, 0.31, -12.584], [-6.005, 0.126, -12.589], [-8.971, 6.728, -11.859], [-2.997, 6.756, -11.861], [-4.224, 3.877, -11.46], [-7.792, 3.877, -11.475], [-1.729, 4.055, -11.176], [-10.273, 4.057, -11.18], [-12.023, 5.738, -10.894], [-6.013, 1.953, -10.655], [-12.014, 2.0, -10.426], [-6.004, 5.46, -10.111], [-8.07, 6.959, -8.9], [-3.948, 6.962, -8.901], [-12.034, 6.749, -8.757], [-1.997, 3.434, -8.689], [-10.027, 3.436, -8.687], [-6.015, 3.418, -8.382], [-10.048, 1.072, -7.844], [-1.974, 1.075, -7.841], [-3.973, 4.661, -7.786], [-8.054, 4.663, -7.785], [-6.01, 1.028, -7.785], [-12.034, 4.531, -7.746], [-6.02, 1.158, -5.325], [-8.027, 4.634, -5.325], [-2.007, 1.158, -5.325], [-4.013, 4.634, -5.325], [-10.033, 1.158, -5.325], [0.0, 4.634, -5.325], [-4.013, 2.317, -4.506], [-6.02, 5.793, -4.506], [0.0, 2.317, -4.506], [-2.007, 5.793, -4.506], [-8.027, 2.317, -4.506], [-10.033, 5.793, -4.506], [-4.013, 2.317, -2.048], [-6.02, 5.793, -2.048], [0.0, 2.317, -2.048], [-2.007, 5.793, -2.048], [-8.027, 2.317, -2.048], [-10.033, 5.793, -2.048], [-2.007, 3.476, -1.229], [-4.013, 6.951, -1.229], [-10.033, 3.476, -1.229], [0.0, 6.951, -1.229], [-6.02, 3.476, -1.229], [-8.027, 6.951, -1.229], [-2.007, 3.476, 1.229], [-4.013, 6.951, 1.229], [-10.033, 3.476, 1.229], [0.0, 6.951, 1.229], [-6.02, 3.476, 1.229], [-8.027, 6.951, 1.229], [0.0, 4.634, 2.048], [-2.007, 1.158, 2.048], [-8.027, 4.634, 2.048], [-10.033, 1.158, 2.048], [-4.013, 4.634, 2.048], [-6.02, 1.158, 2.048], [0.0, 4.634, 4.506], [-2.007, 1.158, 4.506], [-8.027, 4.634, 4.506], [-10.033, 1.158, 4.506], [-4.013, 4.634, 4.506], [-6.02, 1.158, 4.506], [-10.033, 5.793, 5.325], [0.0, 2.317, 5.325], [-6.02, 5.793, 5.325], [-8.027, 2.317, 5.325], [-2.007, 5.793, 5.325], [-4.013, 2.317, 5.325], [-8.092, 2.397, 7.84], [-10.102, 5.847, 7.774], [-6.029, 5.773, 7.728], [-3.931, 2.344, 7.774], [-2.031, 5.77, 7.832], [-0.042, 2.489, 7.774], [-4.024, 0.04, 8.659], [-5.976, 3.386, 8.596], [-8.043, -0.018, 8.637], [-10.03, 3.63, 8.895], [-0.098, 0.142, 8.598], [-2.068, 3.537, 8.97], [-5.738, 5.267, 10.478], [-6.697, 1.761, 10.799], [-11.913, 2.327, 10.54], [-11.052, 5.882, 10.719], [-8.163, 6.181, 11.102], [-9.526, 1.288, 11.428], [-4.198, 0.488, 11.184], [-1.603, 0.493, 11.438], [-3.023, 3.112, 11.93], [-9.082, 3.845, 12.176], [-6.211, 3.718, 12.709], [-11.962, 3.97, 12.736], [-7.731, 1.857, 13.296], [-4.932, 1.777, 13.146], [-1.24, 2.03, 13.239], [-10.642, 1.941, 13.409], [-6.186, 6.498, 13.453], [-3.115, 6.525, 13.557], [-9.183, 6.651, 13.794], [-12.169, 6.648, 13.7], [-4.511, 4.42, 14.222], [-1.688, 4.453, 14.337], [-10.505, 4.554, 14.522], [-7.73, 4.514, 14.513], [-3.122, 2.384, 15.107], [-6.119, 2.437, 15.309], [-9.124, 2.48, 15.429], [-12.153, 2.531, 15.439], [-1.627, 7.249, 15.721], [-10.694, 7.309, 15.841], [-7.568, 7.238, 15.701], [-4.659, 7.213, 15.579], [-12.173, 5.298, 16.655], [-9.126, 5.284, 16.699], [-6.107, 5.248, 16.595], [-3.144, 5.171, 16.504], [-1.622, 3.214, 17.516], [-10.694, 3.235, 17.562], [-7.567, 3.24, 17.554], [-4.682, 3.2, 17.527], [-12.184, 1.066, 18.114], [-9.159, 1.056, 18.093], [-6.158, 1.052, 18.023], [-3.156, 1.022, 17.902], [-1.625, 5.904, 18.755], [-10.713, 5.928, 18.808], [-7.56, 5.916, 18.833], [-4.687, 5.913, 18.774], [-12.174, 3.874, 19.665], [-9.138, 3.859, 19.572], [-6.118, 3.871, 19.751], [-3.141, 3.84, 19.516], [-1.615, 1.739, 20.179], [-10.726, 1.743, 20.226], [-7.6, 1.747, 20.136], [-4.643, 1.709, 20.052]]}, "structure_relaxed_in_r2scan": {"lattice_angstrom": [[0.0, 6.951, 0.0], [-12.04, 0.0, 0.0], [-6.178, -1.907, 36.057]], "species": ["Sc", "Sc", "Sc", "Sc", "Ni", "Ni", "Ni", "Ni", "Sc", "Sc", "Sc", "Sc", "Ni", "Ni", "Ni", "Ni", "Ge", "Ge", "Sc", "Sc", "Ge", "Ge", "Ge", "Ge", "Ni", "Sc", "Sc", "Sc", "Ge", "Ge", "Ge", "Ge", "Ge", "Ge", "Ge", "Ge", "Ge", "Ge", "Ge", "Ge", "Ge", "Ge", "Ge", "Ge", "Ge", "Ge", "Ge", "Ge", "Ge", "Ge", "Ge", "Ge", "Ge", "Ge", "Ge", "Ge", "Ge", "Ge", "Ge", "Ge", "Ge", "Ge", "Ge", "Ge", "Ge", "Ge", "Ge", "Ge", "Ge", "Ge", "Ge", "Ge", "Ge", "Ge", "Ge", "Ge", "Ge", "Ge", "Ge", "Ge", "Ge", "Ge", "Ge", "Ge", "Ge", "Ge", "Ge", "Ge", "Ge", "Ge", "Ge", "Ge", "Ge", "Ge", "Ge", "Ge", "Ge", "Ge", "Ge", "Ge", "Sc", "Sc", "Sc", "Sc", "Ge", "Ge", "Ge", "Ge", "Sc", "Sc", "Ge", "Ge", "Ni", "Ni", "Ni", "Ni", "Sc", "Sc", "Sc", "Sc", "Ni", "Ni", "Ni", "Ni", "Sc", "Sc", "Sc", "Sc", "Ni", "Ni", "Ni", "Ni", "Sc", "Sc", "Sc", "Sc", "Ni", "Ni", "Ni", "Ni", "Sc", "Sc", "Sc", "Sc", "Ni", "Ni", "Ni", "Ni", "Sc", "Sc", "Sc", "Sc", "Ni", "Ni", "Ni", "Ni"], "cartesian_positions_angstrom": [[-2.949, 1.54, -15.131], [-9.024, 1.532, -15.185], [-5.996, 1.593, -15.028], [-11.999, 1.711, -15.032], [-10.376, 6.555, -14.183], [-1.592, 6.537, -14.185], [-7.703, 6.52, -14.246], [-4.29, 6.516, -14.216], [-2.94, 4.21, -13.839], [-9.071, 4.217, -13.871], [-6.016, 4.418, -13.518], [-12.02, 4.462, -13.362], [-7.673, 1.972, -12.947], [-4.339, 1.971, -12.93], [-1.576, 2.107, -12.788], [-10.412, 2.124, -12.799], [-12.0, 0.33, -12.595], [-6.007, 0.148, -12.583], [-8.952, 6.802, -11.872], [-3.022, 6.817, -11.87], [-4.206, 3.874, -11.466], [-7.819, 3.876, -11.477], [-1.721, 4.038, -11.151], [-10.291, 4.051, -11.152], [-12.032, 5.711, -10.934], [-6.018, 1.997, -10.679], [-12.014, 1.967, -10.426], [-6.009, 5.474, -10.109], [-8.083, 6.961, -8.89], [-3.94, 6.959, -8.888], [-12.036, 6.722, -8.79], [-2.002, 3.431, -8.666], [-10.022, 3.434, -8.667], [-6.013, 3.419, -8.378], [-10.07, 1.063, -7.838], [-1.957, 1.063, -7.837], [-3.982, 4.654, -7.77], [-8.043, 4.656, -7.77], [-6.012, 1.006, -7.784], [-12.033, 4.528, -7.74], [-6.02, 1.158, -5.325], [-8.027, 4.634, -5.325], [-2.007, 1.158, -5.325], [-4.013, 4.634, -5.325], [-10.033, 1.158, -5.325], [0.0, 4.634, -5.325], [-4.013, 2.317, -4.506], [-6.02, 5.793, -4.506], [0.0, 2.317, -4.506], [-2.007, 5.793, -4.506], [-8.027, 2.317, -4.506], [-10.033, 5.793, -4.506], [-4.013, 2.317, -2.048], [-6.02, 5.793, -2.048], [0.0, 2.317, -2.048], [-2.007, 5.793, -2.048], [-8.027, 2.317, -2.048], [-10.033, 5.793, -2.048], [-2.007, 3.476, -1.229], [-4.013, 6.951, -1.229], [-10.033, 3.476, -1.229], [0.0, 6.951, -1.229], [-6.02, 3.476, -1.229], [-8.027, 6.951, -1.229], [-2.007, 3.476, 1.229], [-4.013, 6.951, 1.229], [-10.033, 3.476, 1.229], [0.0, 6.951, 1.229], [-6.02, 3.476, 1.229], [-8.027, 6.951, 1.229], [0.0, 4.634, 2.048], [-2.007, 1.158, 2.048], [-8.027, 4.634, 2.048], [-10.033, 1.158, 2.048], [-4.013, 4.634, 2.048], [-6.02, 1.158, 2.048], [0.0, 4.634, 4.506], [-2.007, 1.158, 4.506], [-8.027, 4.634, 4.506], [-10.033, 1.158, 4.506], [-4.013, 4.634, 4.506], [-6.02, 1.158, 4.506], [-10.033, 5.793, 5.325], [0.0, 2.317, 5.325], [-6.02, 5.793, 5.325], [-8.027, 2.317, 5.325], [-2.007, 5.793, 5.325], [-4.013, 2.317, 5.325], [-8.102, 2.399, 7.834], [-10.101, 5.845, 7.758], [-6.01, 5.779, 7.732], [-3.952, 2.345, 7.769], [-2.013, 5.771, 7.831], [-0.062, 2.511, 7.77], [-4.009, 0.041, 8.67], [-5.988, 3.403, 8.589], [-8.037, -0.037, 8.61], [-10.043, 3.606, 8.902], [-0.071, 0.162, 8.57], [-2.09, 3.529, 8.971], [-5.728, 5.279, 10.508], [-6.691, 1.77, 10.789], [-11.904, 2.25, 10.572], [-11.032, 5.875, 10.677], [-8.157, 6.198, 11.078], [-9.509, 1.282, 11.413], [-4.205, 0.472, 11.212], [-1.625, 0.496, 11.485], [-2.974, 3.134, 11.965], [-9.09, 3.849, 12.171], [-6.237, 3.73, 12.708], [-11.981, 3.948, 12.706], [-7.76, 1.845, 13.272], [-4.942, 1.803, 13.13], [-1.239, 2.037, 13.267], [-10.616, 1.935, 13.384], [-6.169, 6.505, 13.466], [-3.109, 6.548, 13.611], [-9.167, 6.637, 13.825], [-12.159, 6.657, 13.691], [-4.478, 4.409, 14.198], [-1.658, 4.467, 14.361], [-10.538, 4.576, 14.507], [-7.744, 4.526, 14.514], [-3.128, 2.404, 15.121], [-6.137, 2.435, 15.28], [-9.135, 2.49, 15.394], [-12.135, 2.511, 15.429], [-1.61, 7.262, 15.768], [-10.683, 7.298, 15.842], [-7.577, 7.244, 15.741], [-4.673, 7.227, 15.601], [-12.171, 5.272, 16.645], [-9.133, 5.273, 16.712], [-6.102, 5.243, 16.574], [-3.141, 5.2, 16.525], [-1.649, 3.184, 17.464], [-10.681, 3.207, 17.556], [-7.569, 3.233, 17.501], [-4.662, 3.197, 17.476], [-12.176, 1.045, 18.127], [-9.149, 1.062, 18.117], [-6.144, 1.049, 18.024], [-3.153, 1.024, 17.959], [-1.629, 5.901, 18.771], [-10.709, 5.916, 18.826], [-7.56, 5.927, 18.82], [-4.674, 5.912, 18.781], [-12.184, 3.86, 19.634], [-9.132, 3.849, 19.565], [-6.114, 3.871, 19.697], [-3.142, 3.825, 19.5], [-1.608, 1.734, 20.218], [-10.741, 1.746, 20.251], [-7.56, 1.754, 20.156], [-4.666, 1.705, 20.081]]}}, {"contact_face": "(210)", "contact_strains_percent": [-1.2, -4.3], "area_angstrom2": 83.7, "formula": "Ge84Ni33Sc39", "electron_barrier_eV": 0.38, "hole_barrier_eV": 0.28, "interface_energy_J_per_m2": -0.51, "rough_electron_barriers_at_the_semiconductors_upper_and_lower_faces_from_the_field_in_its_middle_eV": [0.32, 0.43], "depth_of_the_deepest_atom_whose_bonding_differs_from_the_bulks_angstrom": 4.1, "k_mesh": [4, 2, 1], "largest_force_eV_per_angstrom": 0.091, "relaxation_settled": true, "thickest_mixed_layer_angstrom": 2.7, "contact_atoms": 72, "contact_atoms_over_3.6_angstrom_from_the_semiconductors": 29, "structure_from_the_learned_potential": {"lattice_angstrom": [[0.0, 6.951, 0.0], [-12.04, 0.0, 0.0], [4.278, 2.107, 35.92]], "species": ["Sc", "Sc", "Sc", "Sc", "Ni", "Ni", "Ni", "Ni", "Sc", "Sc", "Sc", "Sc", "Ni", "Ni", "Ni", "Ni", "Ge", "Ge", "Sc", "Sc", "Ge", "Ge", "Ge", "Ge", "Ni", "Sc", "Sc", "Sc", "Ge", "Ge", "Ge", "Ge", "Ge", "Ge", "Ge", "Ge", "Ge", "Ge", "Ge", "Ge", "Ge", "Ge", "Ge", "Ge", "Ge", "Ge", "Ge", "Ge", "Ge", "Ge", "Ge", "Ge", "Ge", "Ge", "Ge", "Ge", "Ge", "Ge", "Ge", "Ge", "Ge", "Ge", "Ge", "Ge", "Ge", "Ge", "Ge", "Ge", "Ge", "Ge", "Ge", "Ge", "Ge", "Ge", "Ge", "Ge", "Ge", "Ge", "Ge", "Ge", "Ge", "Ge", "Ge", "Ge", "Ge", "Ge", "Ge", "Ge", "Ge", "Ge", "Ge", "Ge", "Ge", "Ge", "Ge", "Ge", "Ge", "Ge", "Ge", "Ge", "Sc", "Sc", "Sc", "Sc", "Ge", "Ni", "Ge", "Ge", "Sc", "Sc", "Ni", "Ge", "Ni", "Ge", "Ge", "Ni", "Sc", "Sc", "Sc", "Sc", "Ni", "Ni", "Ni", "Ni", "Sc", "Sc", "Sc", "Sc", "Ni", "Ni", "Ni", "Ni", "Sc", "Sc", "Sc", "Sc", "Ni", "Ni", "Ni", "Ni", "Sc", "Sc", "Sc", "Sc", "Ni", "Ni", "Ni", "Ni", "Sc", "Sc", "Sc", "Sc", "Ni", "Ni", "Ni", "Ni"], "cartesian_positions_angstrom": [[-5.874, 5.463, -15.176], [0.118, 5.248, -15.098], [-8.927, 5.402, -15.019], [-2.878, 5.427, -15.008], [-10.392, 0.497, -14.387], [-1.484, 0.494, -14.335], [-7.584, 0.535, -14.27], [-4.265, 0.506, -14.222], [-2.947, 2.682, -13.642], [-8.87, 2.629, -13.579], [-5.871, 2.65, -13.613], [0.068, 2.414, -13.279], [-7.194, 4.87, -13.103], [-4.465, 5.076, -12.936], [-1.379, 4.649, -12.853], [-10.493, 4.583, -12.814], [0.056, 6.554, -12.685], [-6.014, -0.001, -12.583], [-9.157, -0.062, -11.931], [-2.909, -0.002, -11.824], [-4.413, 3.312, -11.359], [-8.549, 4.364, -11.293], [-1.809, 2.825, -11.096], [-10.163, 2.404, -11.043], [-0.081, 1.023, -10.904], [-7.014, 2.031, -10.672], [-11.825, 4.727, -10.555], [-6.055, 5.391, -10.365], [-3.965, 6.94, -8.933], [-8.078, 0.005, -8.879], [-0.002, 0.054, -8.774], [-5.94, 3.404, -8.514], [-9.971, 3.394, -8.631], [-1.991, 3.403, -8.651], [-5.985, 1.038, -7.828], [-7.982, 4.652, -7.799], [-2.017, 1.083, -7.789], [-3.949, 4.683, -7.812], [-12.026, 4.632, -7.777], [-10.036, 1.081, -7.756], [-6.02, 1.158, -5.325], [-8.027, 4.634, -5.325], [-2.007, 1.158, -5.325], [-4.013, 4.634, -5.325], [-10.033, 1.158, -5.325], [0.0, 4.634, -5.325], [-4.013, 2.317, -4.506], [-6.02, 5.793, -4.506], [0.0, 2.317, -4.506], [-2.007, 5.793, -4.506], [-8.027, 2.317, -4.506], [-10.033, 5.793, -4.506], [-4.013, 2.317, -2.048], [-6.02, 5.793, -2.048], [0.0, 2.317, -2.048], [-2.007, 5.793, -2.048], [-8.027, 2.317, -2.048], [-10.033, 5.793, -2.048], [-2.007, 3.476, -1.229], [-4.013, 6.951, -1.229], [-10.033, 3.476, -1.229], [0.0, 6.951, -1.229], [-6.02, 3.476, -1.229], [-8.027, 6.951, -1.229], [-2.007, 3.476, 1.229], [-4.013, 6.951, 1.229], [-10.033, 3.476, 1.229], [0.0, 6.951, 1.229], [-6.02, 3.476, 1.229], [-8.027, 6.951, 1.229], [0.0, 4.634, 2.048], [-2.007, 1.158, 2.048], [-8.027, 4.634, 2.048], [-10.033, 1.158, 2.048], [-4.013, 4.634, 2.048], [-6.02, 1.158, 2.048], [0.0, 4.634, 4.506], [-2.007, 1.158, 4.506], [-8.027, 4.634, 4.506], [-10.033, 1.158, 4.506], [-4.013, 4.634, 4.506], [-6.02, 1.158, 4.506], [-10.033, 5.793, 5.325], [0.0, 2.317, 5.325], [-6.02, 5.793, 5.325], [-8.027, 2.317, 5.325], [-2.007, 5.793, 5.325], [-4.013, 2.317, 5.325], [-2.101, 5.772, 7.751], [-10.07, 5.759, 7.79], [-6.074, 5.714, 7.768], [-7.903, 2.383, 7.806], [-12.008, 2.421, 7.809], [-3.869, 2.276, 7.825], [-0.06, 0.089, 8.637], [-8.12, 0.074, 8.637], [-9.944, 3.395, 8.803], [-5.789, 3.398, 8.827], [-4.22, 6.92, 8.792], [-1.933, 3.504, 8.899], [-7.785, 4.701, 10.105], [-2.221, 6.047, 10.44], [-11.027, 5.141, 10.629], [-6.545, 1.084, 10.78], [-0.121, 0.671, 11.149], [-4.703, 6.281, 11.15], [-9.022, 6.864, 11.382], [-3.7, 1.495, 11.478], [-1.51, 3.036, 11.696], [-5.156, 3.75, 11.826], [-6.874, 5.716, 12.362], [-7.741, 3.244, 12.518], [-0.628, 5.614, 12.619], [-11.18, 3.661, 12.894], [-3.083, 5.109, 12.804], [-9.261, 5.055, 12.902], [-10.843, 0.567, 13.471], [-1.927, 0.622, 13.728], [-4.937, 0.314, 13.591], [-7.904, 0.653, 13.805], [-3.512, 2.721, 13.736], [-9.363, 2.798, 14.276], [-6.143, 2.574, 14.267], [-0.108, 2.448, 14.639], [-7.618, 4.709, 15.01], [-4.63, 4.647, 15.169], [-1.612, 4.515, 14.994], [-10.68, 4.896, 15.288], [-3.159, 6.639, 15.95], [-6.195, 6.75, 15.919], [-9.048, 6.736, 16.044], [-0.302, 6.847, 15.684], [-4.617, 1.856, 16.372], [-7.633, 1.966, 16.584], [-10.63, 1.837, 16.519], [-1.691, 1.902, 16.624], [-3.163, 4.029, 17.287], [-6.134, 4.0, 17.215], [-9.146, 4.032, 17.232], [-0.142, 3.952, 17.246], [-4.65, 6.109, 18.083], [-7.616, 6.021, 18.048], [-10.646, 6.11, 18.125], [-1.597, 6.053, 17.931], [-3.19, 1.258, 18.696], [-6.147, 1.27, 18.666], [-9.121, 1.232, 18.694], [-0.119, 1.271, 18.685], [-4.668, 3.33, 19.392], [-7.672, 3.314, 19.491], [-10.67, 3.309, 19.4], [-1.654, 3.368, 19.443], [-3.095, 5.443, 20.224], [-6.188, 5.308, 20.421], [-9.143, 5.33, 20.33], [-0.156, 5.394, 20.183]]}, "structure_relaxed_in_r2scan": {"lattice_angstrom": [[0.0, 6.951, 0.0], [-12.04, 0.0, 0.0], [4.264, 2.073, 35.935]], "species": ["Sc", "Sc", "Sc", "Sc", "Ni", "Ni", "Ni", "Ni", "Sc", "Sc", "Sc", "Sc", "Ni", "Ni", "Ni", "Ni", "Ge", "Ge", "Sc", "Sc", "Ge", "Ge", "Ge", "Ge", "Ni", "Sc", "Sc", "Sc", "Ge", "Ge", "Ge", "Ge", "Ge", "Ge", "Ge", "Ge", "Ge", "Ge", "Ge", "Ge", "Ge", "Ge", "Ge", "Ge", "Ge", "Ge", "Ge", "Ge", "Ge", "Ge", "Ge", "Ge", "Ge", "Ge", "Ge", "Ge", "Ge", "Ge", "Ge", "Ge", "Ge", "Ge", "Ge", "Ge", "Ge", "Ge", "Ge", "Ge", "Ge", "Ge", "Ge", "Ge", "Ge", "Ge", "Ge", "Ge", "Ge", "Ge", "Ge", "Ge", "Ge", "Ge", "Ge", "Ge", "Ge", "Ge", "Ge", "Ge", "Ge", "Ge", "Ge", "Ge", "Ge", "Ge", "Ge", "Ge", "Ge", "Ge", "Ge", "Ge", "Sc", "Sc", "Sc", "Sc", "Ge", "Ni", "Ge", "Ge", "Sc", "Sc", "Ni", "Ge", "Ni", "Ge", "Ge", "Ni", "Sc", "Sc", "Sc", "Sc", "Ni", "Ni", "Ni", "Ni", "Sc", "Sc", "Sc", "Sc", "Ni", "Ni", "Ni", "Ni", "Sc", "Sc", "Sc", "Sc", "Ni", "Ni", "Ni", "Ni", "Sc", "Sc", "Sc", "Sc", "Ni", "Ni", "Ni", "Ni", "Sc", "Sc", "Sc", "Sc", "Ni", "Ni", "Ni", "Ni"], "cartesian_positions_angstrom": [[-5.869, 5.454, -15.149], [0.128, 5.252, -15.091], [-8.913, 5.414, -15.009], [-2.873, 5.399, -15.039], [-10.394, 0.505, -14.389], [-1.472, 0.468, -14.346], [-7.584, 0.552, -14.247], [-4.243, 0.492, -14.232], [-2.944, 2.663, -13.649], [-8.87, 2.645, -13.58], [-5.86, 2.626, -13.645], [0.07, 2.426, -13.307], [-7.189, 4.826, -13.064], [-4.428, 5.126, -12.951], [-1.401, 4.658, -12.855], [-10.467, 4.57, -12.804], [0.094, 6.552, -12.704], [-6.009, -0.017, -12.555], [-9.162, -0.049, -11.922], [-2.813, -0.134, -11.83], [-4.418, 3.402, -11.396], [-8.575, 4.395, -11.248], [-1.828, 2.853, -11.078], [-10.19, 2.419, -11.029], [-0.156, 1.045, -10.946], [-7.032, 2.089, -10.654], [-11.824, 4.782, -10.595], [-6.066, 5.379, -10.325], [-3.966, 6.952, -8.926], [-8.089, -0.002, -8.868], [-0.026, 0.094, -8.804], [-5.973, 3.416, -8.472], [-10.004, 3.383, -8.619], [-2.004, 3.407, -8.644], [-5.994, 1.025, -7.82], [-8.014, 4.64, -7.787], [-2.025, 1.085, -7.774], [-3.965, 4.683, -7.811], [-12.04, 4.66, -7.79], [-10.056, 1.064, -7.755], [-6.02, 1.158, -5.325], [-8.027, 4.634, -5.325], [-2.007, 1.158, -5.325], [-4.013, 4.634, -5.325], [-10.033, 1.158, -5.325], [0.0, 4.634, -5.325], [-4.013, 2.317, -4.506], [-6.02, 5.793, -4.506], [0.0, 2.317, -4.506], [-2.007, 5.793, -4.506], [-8.027, 2.317, -4.506], [-10.033, 5.793, -4.506], [-4.013, 2.317, -2.048], [-6.02, 5.793, -2.048], [0.0, 2.317, -2.048], [-2.007, 5.793, -2.048], [-8.027, 2.317, -2.048], [-10.033, 5.793, -2.048], [-2.007, 3.476, -1.229], [-4.013, 6.951, -1.229], [-10.033, 3.476, -1.229], [0.0, 6.951, -1.229], [-6.02, 3.476, -1.229], [-8.027, 6.951, -1.229], [-2.007, 3.476, 1.229], [-4.013, 6.951, 1.229], [-10.033, 3.476, 1.229], [0.0, 6.951, 1.229], [-6.02, 3.476, 1.229], [-8.027, 6.951, 1.229], [0.0, 4.634, 2.048], [-2.007, 1.158, 2.048], [-8.027, 4.634, 2.048], [-10.033, 1.158, 2.048], [-4.013, 4.634, 2.048], [-6.02, 1.158, 2.048], [0.0, 4.634, 4.506], [-2.007, 1.158, 4.506], [-8.027, 4.634, 4.506], [-10.033, 1.158, 4.506], [-4.013, 4.634, 4.506], [-6.02, 1.158, 4.506], [-10.033, 5.793, 5.325], [0.0, 2.317, 5.325], [-6.02, 5.793, 5.325], [-8.027, 2.317, 5.325], [-2.007, 5.793, 5.325], [-4.013, 2.317, 5.325], [-2.079, 5.767, 7.757], [-10.032, 5.761, 7.786], [-6.044, 5.733, 7.739], [-7.88, 2.4, 7.783], [-12.001, 2.434, 7.801], [-3.877, 2.268, 7.839], [-0.032, 0.099, 8.639], [-8.044, 0.052, 8.56], [-9.916, 3.392, 8.779], [-5.808, 3.43, 8.821], [-4.196, 6.883, 8.803], [-1.928, 3.504, 8.903], [-7.761, 4.766, 10.152], [-2.194, 6.075, 10.492], [-11.02, 5.128, 10.616], [-6.576, 1.078, 10.771], [-0.073, 0.684, 11.162], [-4.739, 6.279, 11.126], [-9.02, 6.799, 11.466], [-3.691, 1.484, 11.439], [-1.521, 3.037, 11.699], [-5.112, 3.74, 11.786], [-6.826, 5.685, 12.415], [-7.702, 3.248, 12.547], [-0.643, 5.618, 12.632], [-11.17, 3.628, 12.851], [-3.078, 5.133, 12.822], [-9.229, 5.01, 12.936], [-10.833, 0.564, 13.513], [-1.904, 0.647, 13.738], [-4.911, 0.382, 13.614], [-7.903, 0.624, 13.821], [-3.507, 2.747, 13.71], [-9.358, 2.782, 14.277], [-6.184, 2.562, 14.288], [-0.098, 2.481, 14.632], [-7.665, 4.73, 15.056], [-4.688, 4.646, 15.104], [-1.653, 4.555, 15.029], [-10.704, 4.868, 15.255], [-3.195, 6.64, 15.957], [-6.194, 6.781, 15.893], [-9.1, 6.748, 16.038], [-0.274, 6.861, 15.705], [-4.619, 1.896, 16.408], [-7.646, 1.96, 16.587], [-10.643, 1.874, 16.535], [-1.691, 1.908, 16.607], [-3.187, 4.036, 17.296], [-6.141, 3.996, 17.228], [-9.16, 4.039, 17.241], [-0.145, 3.964, 17.255], [-4.674, 6.094, 18.052], [-7.64, 6.03, 18.044], [-10.66, 6.096, 18.098], [-1.63, 6.06, 17.961], [-3.189, 1.238, 18.692], [-6.139, 1.258, 18.675], [-9.136, 1.219, 18.714], [-0.14, 1.252, 18.684], [-4.662, 3.32, 19.418], [-7.668, 3.283, 19.507], [-10.675, 3.296, 19.423], [-1.657, 3.318, 19.444], [-3.11, 5.41, 20.238], [-6.19, 5.301, 20.407], [-9.134, 5.301, 20.338], [-0.164, 5.343, 20.157]]}}], "notes_on_the_results": {"notes": ["at electron barriers under 0.28 eV the Fermi level is inside r²SCAN's own conduction band, whose electrons may hold the barrier up", "in all of its cells the two crystals have mixed, so the interface isn't abrupt: the barrier there is that of the mixed layer found, and not of the contact's own crystal and face, and the interface energy includes the heat of that reaction, as far as this thin cell and short search let it go", "the search could add or remove atoms at the chemical potentials given, as if from a reservoir, and the interface energy includes what that gained; had the two crystals been their only source, with pure elements left over, the same cells would give −0.36 J/m², or less if those elements reacted in turn"]}, "run_times": ["structure search with the learned potential PET-MAD, 4 runs (106 to 224 atoms): 493 to 997 s each on 16 vCPUs (AMD EPYC, Intel Xeon).", "r²SCAN relaxation in our DFT code, 3 runs (106 to 156 atoms): 110 to 287 s each on 16 vCPUs (AMD EPYC, Intel Xeon).", "r²SCAN single point in our DFT code (106 atoms): 547 s on 16 vCPUs (AMD EPYC).", "r²SCAN single point in our DFT code, 2 runs (156 atoms): 198 to 243 s each on 16 vCPUs (AMD EPYC, Intel Xeon)."]}